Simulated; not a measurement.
{"formula": "YbVO4", "space_group": "I4_1/amd", "property": "a calculation that gave no result", "of": "the optical frequencies, with the atoms that move in each", "method": {"name": "lattice dynamics at Γ, starting from the crystal as relaxed in PBE0", "program": "our DFT code", "in_general": "The harmonic frequencies at the zone centre of the primitive cell are calculated in the ground state's own method and magnetic order, for a metal or an insulator. They leave out the longitudinal shift, anharmonicity and the rest of the zone, so they can't show that a crystal is stable. Against 15 or more crystals' measurements, r²SCAN's and HSE06's highest frequency was typically 2 or 3% off, more if soft. Our DFT code gives the force constants, or VASP the forces on displaced atoms, from which our own scripts take them. The scripts impose the crystal's symmetry and the acoustic sum rule, and find the modes."}, "notes": ["Its times may leave out other runs that it had begun."], "structure": {"origin_choice": 2, "cell": {"a": 7.052, "c": 6.224}, "sites": [["Yb", "4a", 0, 0.75, 0.125], ["V", "4b", 0, 0.25, 0.375], ["O", "16h", 0, 0.065, 0.2013]], "relaxed_in": "PBE0", "starting_structure": "a calculated one from the Materials Project"}, "notes_on_the_results": {"notes": ["The electrons, or their response, did not reach self-consistency."]}, "run_times": {"this_calculation": ["Our DFT code, PBE0 DFPT Γ-point phonons with their ground state, stopped by an error, 2 runs (24 atoms, 16 k-points, spin-polarised): 27 to 29 min each on 32 vCPUs (AMD EPYC)."]}}